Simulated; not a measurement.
{"formula": "MgRh4", "space_group": "I4/m", "property": "plasma frequency and Fermi velocity", "method": {"name": "r²SCAN", "program": "The DFT code and BoltzTraP2 26.3.1", "known_error": "In our tests on 28 metals, its plasma frequencies missed the measured ones by 13% in the median and were mostly too high, most of all in the magnets Fe and FeSn, at 1.7 and 2.6 times the measured."}, "notes": ["BoltzTraP2 interpolated the bands from 3162 irreducible k-points. The sums over the Fermi surface are at 300 K, without spin–orbit coupling. The plasma frequency is Drude's, unscreened. All electrons are taken to have one mean free path λ, which isn't calculated. Correlations that make electrons heavier are left out."], "structure": {"cell": {"a": 6.07, "c": 3.832}, "sites": [["Mg", "2a", 0, 0, 0], ["Rh", "8h", 0.1933, 0.4003, 0]], "relaxed_in": "r²SCAN", "starting_structure": "a calculated one from the Alexandria database"}, "values": {"plasma_frequency_eV": 3.53, "rms_fermi_velocity_1e5_m_per_s": 2.68, "resistivity_times_mean_free_path_1e-16_ohm_m2": 12.3, "lowest_plasma_frequency_eV": 3.36, "highest_plasma_frequency_eV": 3.86, "resistivity_times_mean_free_path_along_best_axis_1e-16_ohm_m2": 10.3, "resistivity_times_mean_free_path_along_worst_axis_1e-16_ohm_m2": 13.7}, "ground_state": {"method": "r²SCAN", "program": "dft", "energy_above_hull_meV_per_atom": 50, "magnetic_order": "none"}, "notes_on_the_results": {"notes": ["The plasma frequency is 3.36 eV in the ab plane and 3.86 along c, with a root mean square of 3.53. On their own k-mesh, these sums have 0.94 states per eV and atom at the Fermi level.", "The resistivity times λ is 13.7 × 10⁻¹⁶ Ω m² in the ab plane and 10.3 along c, with a harmonic mean of 12.3."]}, "run_times": {"this_property": ["r²SCAN single point with band energies, 5 runs (5 atoms, 640 k-points): from 13 s (bands at 168 k-points) to 22 s (bands at 320 k-points) on 4 vCPUs (AMD EPYC), summing to 93 s.", "r²SCAN single point with band energies, 3 runs (5 atoms, 640 k-points): from 10 s (bands at 1,155 k-points) to 14 s (bands at 1,581 k-points) on 16 vCPUs (AMD EPYC), summing to 38 s.", "BoltzTraP2, band interpolation and Boltzmann transport, 4 runs (5 atoms, 7 bands): from 4 s (168 irreducible k-points) to 56 s (3,162 irreducible k-points) on 4 vCPUs (AMD EPYC), summing to 73 s.", "Together these used 21 vCPU-minutes."]}}